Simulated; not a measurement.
{"formula": "C6H8N2O2S", "space_group": "P-1", "property": "effective masses", "method": {"name": "r²SCAN+rVV10 without spin–orbit coupling or phonons, as the bare bands' conductivity masses, averaged over each edge's carriers at 300 K", "program": "The DFT code and BoltzTraP2 26.3.1"}, "notes": ["A carrier's mass is the harmonic mean over directions.", "The distance to the next band is the least at one k-point, among the states within 0.1 eV of the edge.", "A density-of-states mass gives the effective density of states at 300 K, and can lie under the conductivity mass where a band isn't parabolic.", "Values are capped at 50 mₑ. A heavier mass is only rough, and the interpolation's noise can make it far too light.", "Coordinates of k are in the reciprocal axes of the conventional cell.", "The remaining notes are on the crystal's structure and ground state.", "In a crystal of molecules, the gap in r²SCAN+rVV10 was typically 35 to 45% narrower than by G₀W₀ in our tests."], "values": {"electron_mass_mₑ": 3.3, "electron_masses_by_direction_mₑ": {"at 22° from [1−11]": 2.1, "at 18° from [011]": 3.3, "at 15° from the normal to the bc plane": 7.4}, "electron_density_of_states_mass_mₑ": 3.4, "effective_density_of_conduction_states_at_300_K_per_cm3": 1.6e+20, "conduction_bottom_at": "zone-boundary point k = (0, 0.5, 0)", "distance_to_the_next_conduction_band_eV": 0.36, "hole_mass_mₑ": 27, "hole_masses_by_direction_mₑ": {"at 16° from [10−1]": 18, "at 15° from [101]": 25, "at 7° from b": "over 50"}, "hole_density_of_states_mass_mₑ": 20, "effective_density_of_valence_states_at_300_K_per_cm3": 2.2e+21, "valence_top_at": "near k = (−0.07, 0.42, 0.15)", "distance_to_the_next_valence_band_eV": 0.01}, "structure": {"cell": {"a": 6.632, "b": 7.018, "c": 7.996, "alpha": 90.39, "beta": 91.64, "gamma": 104.3}, "sites": [["C", "2i", 0.0288, 0.2695, 0.4343], ["C", "2i", 0.1509, 0.3645, 0.1657], ["C", "2i", 0.2117, 0.2348, 0.0327], ["C", "2i", 0.2202, 0.8126, 0.8154], ["C", "2i", 0.3211, 0.4251, 0.2976], ["C", "2i", 0.3848, 0.9589, 0.7291], ["H", "2i", 0.0975, 0.2063, 0.9293], ["H", "2i", 0.1201, 0.497, 0.1102], ["H", "2i", 0.2253, 0.0958, 0.0863], ["H", "2i", 0.3187, 0.3945, 0.5597], ["H", "2i", 0.3188, 0.0627, 0.6589], ["H", "2i", 0.3619, 0.3117, 0.9848], ["H", "2i", 0.4622, 0.886, 0.6389], ["H", "2i", 0.4971, 0.0352, 0.8244], ["O", "2i", 0.2411, 0.7625, 0.959], ["O", "2i", 0.5014, 0.5135, 0.276], ["N", "2i", 0.0264, 0.7359, 0.7335], ["N", "2i", 0.2384, 0.3584, 0.4468], ["S", "2i", 0.1125, 0.8019, 0.4007]], "relaxed_in": "r²SCAN+rVV10", "starting_structure": "a measured one from the Crystallography Open Database"}, "ground_state": {"method": "r²SCAN+rVV10", "program": "dft", "energy_above_hull_meV_per_atom": 165, "magnetic_order": "none"}, "notes_on_the_results": {"notes": ["The valence band comes within 0.02 eV of its top at the zone-boundary point k = (0, 0.5, 0) too.", "Holes, whose edge lies at a point near k = (−0.07, 0.42, 0.15): 18.3 mₑ at 16° from [10−1], 25.3 at 15° from [101] and 65 at 7° from b, with a harmonic mean of 27.3. Their band comes within 0.02 eV of that edge at the zone-boundary point k = (0, 0.5, 0), where the gap counts as direct. Their density-of-states mass, with all bands and valleys, is 19.9 mₑ. At the edge's own wavevector, the next band lies 0.09 eV lower. Among the states within 0.1 eV of the edge, that vertical distance falls to about 0.01 eV.", "The remaining notes are on the crystal's structure and ground state.", "Its volume ends 7% smaller than in the measured structure from which it began. The calculation leaves out thermal and zero-point expansion."], "on_the_method": {"known_error": "We have no test on crystals of molecules or on bands as narrow as its electrons' and holes', whose masses depend strongly on the functional, and whose real carriers often hop as small polarons."}}, "run_times": {"this_property": ["r²SCAN+rVV10 single point with band energies, 5 runs (38 atoms, 32 k-points): from 8 s (bands at 1 k-point) to 26 s (bands at 320 k-points) on 16 vCPUs, summing to 76 s.", "BoltzTraP2, band interpolation and Boltzmann transport (38 atoms, 4 bands, 339 irreducible k-points): 3 s on 4 vCPUs (AMD EPYC).", "Together these used 20 vCPU-minutes."]}}